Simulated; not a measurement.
{"formula": "CaMgSiO4", "space_group": "Pnma", "property": "the elastic constants, and the bulk, shear and Young's moduli", "method": {"name": "small strains, starting from the crystal as relaxed in r²SCAN+rVV10", "program": "our DFT code", "run_in": "r²SCAN+rVV10", "as_run": ["Our DFT code strained the relaxed crystal, in r²SCAN+rVV10."], "in_general": "The cell is strained slightly along each independent direction, its atoms are relaxed, and the elastic constants are read from the stresses, in the ground state's own method and magnetic order. The moduli are Hill's means for a dense polycrystal at 0 K. They say how a perfect crystal gives at first, and nothing of when it yields or breaks. Our DFT code, VASP or ABINIT gives the forces and stresses, and our own scripts fit the constants to them. Outside our DFT code they also relax the atoms, and they correct VASP's stress for its cutoff."}, "notes": ["Our DFT code strained the relaxed crystal, in r²SCAN+rVV10."], "structure": {"cell": {"a": 11.04, "b": 6.35, "c": 4.804}, "sites": [["Ca", "4c", 0.2239, 0.25, 0.4768], ["Mg", "4a", 0, 0, 0], ["Si", "4c", 0.4194, 0.25, 0.9112], ["O", "4c", 0.0524, 0.25, 0.7479], ["O", "4c", 0.4233, 0.25, 0.2478], ["O", "8d", 0.1472, 0.5445, 0.2722]], "relaxed_in": "r²SCAN+rVV10", "starting_structure": "a measured one from the Crystallography Open Database"}, "values": {"bulk_modulus_in_GPa": 114, "shear_modulus_in_GPa": 60, "Young's_modulus_in_GPa": 152}, "notes_on_the_results": {"notes": ["Elastic constants in GPa (atoms relaxed under strains of about 1%, x along a and y in the plane of a and b): C₁₁ = 158, C₁₂ = 84.0, C₁₃ = 63.8, C₂₂ = 192, C₂₃ = 77.5, C₃₃ = 237, C₄₄ = 65.6, C₅₅ = 65.1, C₆₆ = 52.2.", "A polycrystal, by Hill's mean: bulk modulus 114 GPa, shear modulus 59.6 GPa, Young's modulus 152 GPa, Poisson's ratio 0.28."]}, "run_times": {"this_calculation": ["Our DFT code, r²SCAN+rVV10 relaxation in a fixed cell for the elastic constants, 7 runs (28 atoms, 60 k-points): from 11 s (2 steps) to 29 s (5 steps) on 16 vCPUs, summing to 2.1 min."]}}